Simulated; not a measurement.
{"formula": "BaCa2Si2", "space_group": "P2_1/m", "property": "plasma frequency and Fermi velocity", "method": {"name": "r²SCAN", "program": "The DFT code and BoltzTraP2 26.3.1", "known_error": "In our tests on 28 metals, its plasma frequencies missed the measured ones by 13% in the median and were mostly too high, most of all in the magnets Fe and FeSn, at 1.7 and 2.6 times the measured."}, "notes": ["BoltzTraP2 interpolated the bands from 4018 irreducible k-points. The sums over the Fermi surface are at 300 K, without spin–orbit coupling. The plasma frequency is Drude's, unscreened. All electrons are taken to have one mean free path λ, which isn't calculated. Correlations that make electrons heavier are left out."], "caution": "Some of these results are doubtful; see the notes after them.", "values": {"plasma_frequency_eV": 1.31, "rms_fermi_velocity_1e5_m_per_s": 2.59, "resistivity_times_mean_free_path_1e-16_ohm_m2": 98.8, "lowest_plasma_frequency_eV": 0.53, "highest_plasma_frequency_eV": 2.09, "resistivity_times_mean_free_path_along_best_axis_1e-16_ohm_m2": 44.2, "resistivity_times_mean_free_path_along_worst_axis_1e-16_ohm_m2": 363}, "structure": {"cell": {"a": 5.346, "b": 4.579, "c": 12.398, "beta": 96.43}, "sites": [["Ba", "2e", 0.1802, 0.25, 0.2446], ["Ca", "2e", 0.3455, 0.25, 0.8844], ["Ca", "2e", 0.7514, 0.25, 0.5061], ["Si", "2e", 0.2872, 0.25, 0.6442], ["Si", "2e", 0.8769, 0.25, 0.9865]], "relaxed_in": "r²SCAN", "starting_structure": "a calculated one from the Alexandria database"}, "ground_state": {"method": "r²SCAN", "program": "dft", "energy_above_hull_meV_per_atom": 99, "magnetic_order": "none"}, "notes_on_the_results": {"notes": ["The plasma frequency is 2.09 eV along b, 0.67 at 14° from a and 0.53 at 14° from the normal to the ab plane, with a root mean square of 1.31. On their own k-mesh, these sums have 0.29 states per eV and atom at the Fermi level.", "The resistivity times λ is 44.2 × 10⁻¹⁶ Ω m² along b, 200 at 8° from a and 363 at 8° from the normal to the ab plane, with a harmonic mean of 98.8.", "In this method it has few carriers, whose number rests on a slight overlap of the bands, so these figures are only rough."]}, "run_times": {"this_property": ["r²SCAN single point with band energies, 10 runs (10 atoms, 144 k-points): from 10 s (bands at 75 k-points) to 59 s (bands at 2,009 k-points) on 16 vCPUs (Intel Xeon), summing to 5.5 min.", "BoltzTraP2, band interpolation and Boltzmann transport, 4 runs (10 atoms, 5 bands): from 2 s (200 irreducible k-points) to 10 s (1,454 irreducible k-points) on 4 vCPUs (AMD EPYC), summing to 20 s.", "BoltzTraP2, band interpolation and Boltzmann transport (10 atoms, 5 bands, 4,018 irreducible k-points): 41 s on 32 vCPUs (AMD EPYC).", "Together these used 1.8 vCPU-hours."]}}